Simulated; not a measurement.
{"formula": "BaLa2ZnO5", "space_group": "I4/mcm", "property": "relaxed structure and formation energy", "method": {"name": "r²SCAN", "program": "dft", "known_error": "On oxides and halides in our tests, it missed measured formation enthalpies by 0.07 eV per atom and volumes by 1% on average. Its competing phases and elements may have used any of our builds. Put on one zero, their energies agreed within 0.13 meV per atom in nine of ten, but about one magnetic run in fifty ended in another state."}, "notes": ["A learned potential took the relaxation's first steps, and DFT finished it. No distortion of lower symmetry was looked for, except any that an order of spins or orbitals brings, so the crystal may be unstable against one.", "The hull is built from a list of measured and predicted phases of these elements, in the same method. Most of those were relaxed by a learned potential and then loosely by DFT, which in a few left the potential's cell as it was.", "A label such as O1 counts that element's sites, in the structure's order.", "The formation energy is relative to bcc Ba, double hcp La, hcp Zn and O₂ molecules.", "Our list of phases has no other structure of this formula, so none was compared.", "The gap in r²SCAN is typically 20 to 30% too narrow, by our tests."], "values": {"formation_energy_eV_per_atom": -3.07, "energy_above_hull_meV_per_atom": 0, "cohesive_energy_eV_per_atom": 5.91, "band_gap_eV": 3.59, "gap_is_direct": false, "least_direct_gap_eV": 3.89, "density_g_per_cm3": 6.74, "volume_Å3_per_atom": 15.35, "magnetic_order": "none", "dimensions_of_bonding": 3, "is_polar": false, "nearest_neighbours_Å": {"Zn–O": 1.95, "La–O": 2.35, "Ba–O": 2.9}, "neighbours": {"Ba": "10 O (2 at 2.90 and 8 at 2.97 Å)", "La": "8 O (2 at 2.35, 2 at 2.55 and 4 at 2.71 Å)", "Zn": "4 O at 1.95 Å [ZnO₄ tetrahedron, angles 93 to 118°]", "O1": "4 La at 2.55 Å and 2 Ba at 2.90 Å", "O2": "1 Zn at 1.95 Å, 3 La (1 at 2.35 and 2 at 2.71 Å) and 2 Ba at 2.97 Å"}, "shortest_distances_of_other_pairs_Å": {"La–Zn": 3.36, "La–La": 3.41, "Ba–Zn": 3.45, "Ba–La": 3.86}, "lowest_mixture_of_other_formulas": [{"formula": "La2O3", "space_group": "P-3m1", "share_of_atoms": 0.556, "formation_energy_eV_per_atom": -3.683, "structure_is_from": "the Materials Project"}, {"formula": "BaZnO2", "space_group": "P3_121", "share_of_atoms": 0.444, "formation_energy_eV_per_atom": -2.263, "structure_is_from": "the Materials Project"}], "energy_above_that_mixture_meV_per_atom": -18}, "measured": ["Measured at an unlisted temperature: a = 6.910 Å and c = 11.598 Å (Kaduk et al., Journal of Research of the National Institute of Standards and Technology, 1999; COD 6000290). The relaxed volume is 0.2% smaller. In the measured cell, the relaxed fractional coordinates put every atom within 0.03 Å of its measured place.", "The measured optical gap is about 4.7 eV, from a Tauc plot for an indirect gap, at an unstated temperature, by diffuse reflectance, on a powder, taken here to be of the form with space group I4/mcm (Ayoub and Kumar, RSC Advances, 2023).", "Measured: volume 15.38 Å³/atom (diffraction).", "Measured: volume 15.37 Å³/atom (diffraction)."], "structure": {"cell": {"a": 6.905, "c": 11.588}, "sites": [["Ba", "4a", 0, 0, 0.25], ["La", "8h", 0.1747, 0.6747, 0], ["Zn", "4b", 0, 0.5, 0.25], ["O", "4c", 0, 0, 0], ["O", "16l", 0.1452, 0.6452, 0.3661]], "relaxed_in": "r²SCAN", "before_relaxation": {"source": "a measured one from the Crystallography Open Database", "space_group": "I4/mcm", "cell": {"a": 6.91, "c": 11.598}, "sites": [["Ba", "4a", 0, 0, 0.25], ["La", "8h", 0.1737, 0.6737, 0], ["Zn", "4b", 0, 0.5, 0.25], ["O", "4c", 0, 0, 0], ["O", "16l", 0.1452, 0.6452, 0.3643]]}}, "notes_on_the_results": {"notes": ["Through its 10 O, Ba shares faces with 8 La, edges with 4 Ba and 4 Zn, and corners with 2 Ba and 8 La. Through its 8 O, La shares faces with 4 Ba and 5 La, edges with 2 Zn, and corners with 4 Ba, 2 La and 2 Zn. Through its 4 O, Zn shares edges with 4 Ba and 4 La, and corners with 4 La.", "The relaxed crystal is itself among the listed phases, one from the Materials Project, and the Materials Project or the COD lists a sample in its space group.", "No moments survive from a start with parallel spins.", "The band gap is indirect, from Γ to the zone-boundary point k = (0, 0, 1). The least direct gap lies at a point near k = (0, 0, 0.47). Here k is in the reciprocal axes of the conventional cell."]}, "run_times": {"relaxation_and_ground_state": ["r²SCAN single point, 2 runs (18 atoms): 13 s (32 k-points, spin-polarised) and 13 s (128 k-points) on 4 vCPUs (Intel Xeon).", "r²SCAN relaxation (18 atoms, 32 k-points, 5 steps): 13 s on 4 vCPUs (Intel Xeon).", "r²SCAN single point with band energies, 3 runs (18 atoms, 32 k-points): from 6 s (bands at 5 k-points) to 16 s (bands at 42 k-points) on 4 vCPUs, summing to 29 s.", "Together these used 4.5 vCPU-minutes."]}}